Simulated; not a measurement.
{"formula": "BaY2CuO5", "space_group": "Pnma", "property": "the electronic and static permittivities, Born charges and optical vibrations at Γ", "method": {"name": "the dielectric response, starting from the crystal as relaxed in r²SCANh", "program": "our DFT code", "run_in": "r²SCAN, with HSE06's ε∞", "as_run": ["A magnet's response isn't set up here in r²SCANh, so the crystal was relaxed again in r²SCAN. Its cell is then 0.6% larger, and its gap on the k-mesh is 1.62 eV."], "in_general": "Perturbation theory gives the electronic permittivity and, except in most magnets, the Born charges. Where it can't take the ground state's functional, another stands in. Harmonic vibrations give the ions' part. Against measurements, r²SCAN's electronic permittivity was typically 5% off (HSE06's 2%), at worst 31% high or 66% low, and the top frequency 3%. Across 120 crystals, r²SCAN's static permittivity was typically 4% off below 20, and 21% above. Our DFT code gives the electrons' response and force constants. A repeat uses VASP. Our own scripts take slopes where runs give only forces or Berry phases, impose symmetry and sum rules, find the modes, and apply Gonze and Lee's formulas.", "caveats": ["Our DFT code calculated the vibrations at Γ and the Born charges in r²SCAN, from the forces and the Berry phases with atoms moved, for the relaxed crystal, in its magnetic order and averaged over that order's domains. Perturbation theory here doesn't take that functional with spin, so the electronic permittivity is HSE06's, on the same structure. In our tests HSE06's electronic permittivity was 5% below the measured one in MnO, and 7 to 25% below PBEsol+U's in four oxides."]}, "notes": ["A magnet's response isn't set up here in r²SCANh, so the crystal was relaxed again in r²SCAN. Its cell is then 0.6% larger, and its gap on the k-mesh is 1.62 eV.", "Our DFT code calculated the vibrations at Γ and the Born charges in r²SCAN, from the forces and the Berry phases with atoms moved, for the relaxed crystal, in its magnetic order and averaged over that order's domains. Perturbation theory here doesn't take that functional with spin, so the electronic permittivity is HSE06's, on the same structure. In our tests HSE06's electronic permittivity was 5% below the measured one in MnO, and 7 to 25% below PBEsol+U's in four oxides."], "structure": {"cell": {"a": 12.137, "b": 5.649, "c": 7.14}, "sites": [["Ba", "4c", 0.0952, 0.25, 0.0689], ["Y", "4c", 0.2121, 0.25, 0.6151], ["Y", "4c", 0.426, 0.25, 0.8961], ["Cu", "4c", 0.3396, 0.25, 0.2843], ["O", "4c", 0.3999, 0.25, 0.5812], ["O", "8d", 0.0679, 0.5076, 0.6647], ["O", "8d", 0.2281, 0.0051, 0.3551]], "relaxed_in": "r²SCANh", "starting_structure": "a measured one from the Crystallography Open Database"}, "values": {"electronic_permittivity": "4.18 (in HSE06, on the structure from r²SCAN)", "static_permittivity": 17.6, "refractive_index": "2.045 (in HSE06, on the structure from r²SCAN)", "birefringence": "0.053 (in HSE06, on the structure from r²SCAN)", "lowest_optical_vibration_at_Γ_in_cm⁻¹": "67 (in r²SCAN)", "highest_vibration_at_Γ_without_the_longitudinal_shift_in_cm⁻¹": "603 (in r²SCAN)", "highest_vibration_at_Γ_with_the_longitudinal_shift_in_cm⁻¹": 615}, "notes_on_the_results": {"notes": ["Electronic permittivity ε∞, with the ions held: 4.26 along a, 4.23 along b and 4.05 along c, with a mean of 4.18. Well below the gap and above the vibrations, the mean gives a refractive index of 2.045, and the birefringence is 0.053.", "Born charges in e, as means over directions, with their range over an element's sites: Ba +2.79, Y +3.67 to +4.05, Cu +1.62, O −2.62 to −2.36.", "Static permittivity, with the ions free and the cell held: 16.6 along a, 17.6 along b and 18.8 along c, with a mean of 17.6. Of the 13.4 that the ions add to the mean, 1.68 comes from the vibration at 303 cm⁻¹ (kinetic energy 72% O and 20% Y), 1.22 from that at 99 cm⁻¹ (61% Ba, 19% O and 10% Y) and 1.18 from that at 220 cm⁻¹ (60% O, 26% Y and 14% Cu). The lowest vibration that adds 0.1 or more is at 97 cm⁻¹ (79% Ba), and adds 1.14. The polar vibrations' mean frequency, weighted by what each adds and taken over inverse squares, is 165 cm⁻¹.", "Optical vibrations at Γ, without the longitudinal shift, run from 67 to 603 cm⁻¹, and number 105. The lowest one's kinetic energy is 79% Ba and 14% Y, and the highest one's 100% O. With the field that a long polar wave brings, the highest frequency in any direction is 615 cm⁻¹, and that vibration's kinetic energy is 92% O.", "For comparison, the crystal was relaxed again and calculated wholly in PBEsol, with a U of 7 eV on Cu. Its volume there is 1.8% smaller. That gives a mean electronic permittivity of 5.19 and a static one of 19.7, with the lowest vibration at 65 cm⁻¹."]}, "run_times": {"this_calculation": ["Our DFT code, r²SCAN single point, 2 runs (72 atoms, spin-polarised): 38 s (16 k-points) and 60 s (48 k-points) on 16 vCPUs (AMD EPYC).", "Our DFT code, r²SCAN relaxation (72 atoms, 16 k-points, spin-polarised, 5 steps): 58 s on 16 vCPUs (AMD EPYC).", "Our DFT code, r²SCAN single point with band energies, 3 runs (72 atoms, 48 k-points, spin-polarised): from 1.8 min (bands at 23 k-points) to 4.2 min (bands at 55 k-points) on 16 vCPUs, summing to 9.6 min.", "Our DFT code, r²SCAN finite-difference Γ-point phonons with their ground state (72 atoms, 16 k-points, spin-polarised): 4.8 h on 16 vCPUs (AMD EPYC).", "Our DFT code, r²SCAN single point with Berry-phase polarisation, 55 runs (72 atoms, 48 k-points, spin-polarised): 13 to 78 min each on 16 vCPUs, summing to 31 h.", "Our DFT code, HSE06 single point (72 atoms, 8 k-points, spin-polarised): 3.1 min on 16 vCPUs (AMD EPYC).", "Our DFT code, HSE06 DFPT permittivity and Born charges with their ground state (72 atoms, 8 k-points, spin-polarised): 6.9 h on 32 vCPUs (AMD EPYC).", "Our DFT code, PBEsol+U single point, 3 runs (72 atoms, spin-polarised): from 30 s to 2.0 min (both of those: 16 k-points) on 16 vCPUs, summing to 3.5 min.", "Our DFT code, PBEsol+U search for the lowest filling of the orbitals (72 atoms, 4 k-points, spin-polarised, light settings): 33 s on 4 vCPUs (AMD EPYC).", "Our DFT code, PBEsol+U relaxation (72 atoms, 16 k-points, spin-polarised, 6 steps): 43 s on 16 vCPUs (AMD EPYC).", "Our DFT code, PBEsol+U single point with band energies, 3 runs (72 atoms, 48 k-points, spin-polarised): from 49 s (bands at 8 k-points) to 2.6 min (bands at 56 k-points) on 16 vCPUs, summing to 4.9 min.", "Our DFT code, PBEsol+U DFPT Γ-point phonons, permittivity and Born charges with their ground state (72 atoms, 16 k-points, 128-point k-mesh for the field's response in a reduced basis, spin-polarised): 3.6 h on 32 vCPUs (AMD EPYC).", "Together these used 911 vCPU-hours."]}}